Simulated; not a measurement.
{"formula": "Zr2Pd3Au4", "space_group": "C2/m", "property": "Mössbauer parameters", "of": {"nucleus": "197Au"}, "method": {"name": "r²SCAN", "program": "dft", "known_error": "Those of linear gold(I) were 11 to 38% too small, and those of square-planar gold(III) up to 1.9 mm/s off, most of all where the measured one is near zero."}, "notes": ["Spin–orbit coupling is left out, which can move the gradients at and beside Au. In our tests it moved some heavy elements' by next to nothing, and Bi's in Bi₂Se₃ by over half.", "The line was fitted to shifts from −1.47 to +2.45 mm/s, so one outside that range may be further off."], "values": {"sites": {"Au1": {"isomer_shift_mm_per_s": null, "quadrupole_splitting_mm_per_s": -0.45, "Vzz_1e21_V_per_m2": -4.2, "asymmetry": 0.21, "Vzz_axis": "at 27° to its shortest bond (to Pd)"}, "Au2": {"isomer_shift_mm_per_s": null, "quadrupole_splitting_mm_per_s": -0.72, "Vzz_1e21_V_per_m2": -6.66, "asymmetry": 0.27, "Vzz_axis": "at 70° to its shortest bond (to Au)"}}}, "structure": {"cell": {"a": 9.379, "b": 4.015, "c": 8.781, "beta": 111.01}, "sites": [["Zr", "4i", 0.329, 0, 0.7686], ["Pd", "2a", 0, 0, 0], ["Pd", "4i", 0.3289, 0, 0.439], ["Au", "4i", 0.0044, 0, 0.3354], ["Au", "4i", 0.3354, 0, 0.1098]], "relaxed_in": "r²SCAN", "starting_structure": "a calculated one from the Alexandria database"}, "ground_state": {"method": "r²SCAN", "program": "dft", "energy_above_hull_meV_per_atom": 10, "magnetic_order": "none"}, "notes_on_the_results": {"notes": ["The parameters are for atoms at rest. Velocities are for the γ ray of 77.3 keV. The splitting has the sign of eQVzz, for the ground level's tabulated quadrupole moment Q of +547 mb (Stone, IAEA, INDC(NDS)-0833, 2021). A site's number counts its element's sites in the structure's order.", "At Au1 the isomer shift comes out as +2.52 mm/s.", "At Au2 the isomer shift comes out as +3.01 mm/s.", "By Löwdin's projections in the DFT code, Au1's d orbitals hold 9.63 electrons, and dxy + dx²−y² − (dxz + dyz)/2 − dz² is 0.00, with z along the axis of Vzz; Au2's d orbitals hold 9.60 electrons, and dxy + dx²−y² − (dxz + dyz)/2 − dz² is 0.00, with z along the axis of Vzz. These counts move charge from anions to cations, so they compare only between sites with like neighbours, and to about 0.03 electron. A positive imbalance makes Vzz more positive, but uneven p orbitals, which aren't counted, often outweigh it.", "The isomer shift is against a source in Pt, from the density at the nucleus by a straight line that is fitted to the measured shifts of 12 sites. It misses those by nearly a fifth of their range, so the shift isn't given as a value."]}, "run_times": {"this_property": ["r²SCAN single point with electric field gradients (9 atoms, 2,560 k-points): 83 s on 16 vCPUs (Intel Xeon).", "r²SCAN single point with electric field gradients on a coarser k-mesh as a check (9 atoms, 1,512 k-points): 49 s on 16 vCPUs (Intel Xeon).", "r²SCAN single point (9 atoms, 675 k-points): 18 s on 16 vCPUs (AMD EPYC).", "Together these used 40 vCPU-minutes."]}}